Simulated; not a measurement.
{"formula": "C12H15FN2O4", "space_group": "C2", "property": "relaxed structure and formation energy", "method": {"name": "r²SCAN+rVV10", "program": "dft", "known_error": "On molecular and organic crystals with hydrogen in our tests, none with a Hubbard U, it put 14 formation energies 0.1 eV per atom below their measured enthalpies, and made volumes 5% too small, on average. Its competing phases and elements may have used any of our builds. Put on one zero, their energies agreed within 0.13 meV per atom in nine of ten, but about one magnetic run in fifty ended in another state."}, "notes": ["The hull is built from a list of measured and predicted phases of these elements, in the same method. Most of those were relaxed by a learned potential and then loosely by DFT, which in a few left the potential's cell as it was.", "The formation energy leaves out zero-point energy, which matters with so much hydrogen, and in our tests those of compounds rich in N–H bonds lay 0.06 to 0.19 eV per atom below their measured enthalpies.", "The cohesive energy is relative to free atoms, and not to free molecules.", "An organic compound can lie far above the hull and still keep, since its bonds change only over high barriers.", "The groups are judged by their atoms' distances, and leave out bonds to metals.", "A label such as C1 counts that element's sites, in the structure's order.", "The formation energy is relative to graphite, H₂ molecules, O₂ molecules, N₂ molecules and F₂ molecules.", "Our list of phases has no other structure of this formula, so none was compared.", "In a crystal of molecules, the gap in r²SCAN+rVV10 was typically 35 to 45% narrower than by G₀W₀ in our tests."], "structure": {"cell": {"a": 19.921, "b": 8.346, "c": 6.781, "beta": 97.27}, "sites": [["C", "4c", 0.0029, 0, 0.2697], ["C", "4c", 0.0376, 0.7109, 0.2421], ["C", "4c", 0.0542, 0.8843, 0.2365], ["C", "4c", 0.0882, 0.2124, 0.2664], ["C", "4c", 0.1166, 0.9392, 0.2128], ["C", "4c", 0.1219, 0.4059, 0.7765], ["C", "4c", 0.1526, 0.5726, 0.8197], ["C", "4c", 0.1766, 0.6507, 0.6359], ["C", "4c", 0.2074, 0.5631, 0.9922], ["C", "4c", 0.2038, 0.1491, 0.2087], ["C", "4c", 0.2276, 0.092, 0.0199], ["C", "4c", 0.2477, 0.5959, 0.6128], ["H", "4c", 0.0108, 0.6846, 0.8453], ["H", "4c", 0.0102, 0.246, 0.6938], ["H", "4c", 0.0326, 0.673, 0.3938], ["H", "4c", 0.0707, 0.4113, 0.5095], ["H", "4c", 0.0764, 0.6368, 0.1883], ["H", "4c", 0.1104, 0.3536, 0.9162], ["H", "4c", 0.1115, 0.6486, 0.8609], ["H", "4c", 0.1337, 0.8592, 0.6674], ["H", "4c", 0.1435, 0.6139, 0.5019], ["H", "4c", 0.1574, 0.859, 0.1859], ["H", "4c", 0.1581, 0.3274, 0.7153], ["H", "4c", 0.1924, 0.5277, 0.1344], ["H", "4c", 0.19, 0.0798, 0.8902], ["H", "4c", 0.2024, 0.2797, 0.2105], ["H", "4c", 0.2495, 0.4661, 0.5908], ["O", "4c", 0.0562, 0.9691, 0.7077], ["O", "4c", 0.0598, 0.4122, 0.6465], ["O", "4c", 0.1033, 0.3553, 0.2918], ["O", "4c", 0.1787, 0.82, 0.6515], ["N", "4c", 0.0241, 0.1584, 0.2762], ["N", "4c", 0.134, 0.0981, 0.2246], ["F", "4c", 0.2324, 0.1661, 0.5585]], "relaxed_in": "r²SCAN+rVV10", "before_relaxation": {"source": "a measured one from the Crystallography Open Database", "space_group": "C2", "cell": {"a": 20.034, "b": 8.435, "c": 6.951, "beta": 95.39}, "sites": [["C", "4c", 0.006, 0, 0.272], ["C", "4c", 0.0408, 0.7127, 0.2431], ["C", "4c", 0.0579, 0.8851, 0.241], ["C", "4c", 0.0906, 0.2111, 0.2688], ["C", "4c", 0.1198, 0.9394, 0.2195], ["C", "4c", 0.1219, 0.4024, 0.775], ["C", "4c", 0.1503, 0.5689, 0.8184], ["C", "4c", 0.1756, 0.6491, 0.6411], ["C", "4c", 0.2043, 0.5596, 0.9847], ["C", "4c", 0.2066, 0.1491, 0.2145], ["C", "4c", 0.2316, 0.0913, 0.0291], ["C", "4c", 0.2462, 0.5966, 0.6143], ["H", "4c", 0.0002, 0.6937, 0.8422], ["H", "4c", 0.0045, 0.2282, 0.7116], ["H", "4c", 0.0337, 0.6803, 0.375], ["H", "4c", 0.0698, 0.4036, 0.5348], ["H", "4c", 0.0777, 0.651, 0.1977], ["H", "4c", 0.1134, 0.35, 0.8977], ["H", "4c", 0.1132, 0.6357, 0.8611], ["H", "4c", 0.1387, 0.8515, 0.6703], ["H", "4c", 0.1454, 0.6207, 0.5235], ["H", "4c", 0.1535, 0.8647, 0.1951], ["H", "4c", 0.1554, 0.3384, 0.7134], ["H", "4c", 0.1914, 0.5291, 0.1074], ["H", "4c", 0.2004, 0.0771, 0.9188], ["H", "4c", 0.2069, 0.2676, 0.2116], ["H", "4c", 0.2476, 0.4785, 0.602], ["O", "4c", 0.053, 0.9678, 0.7092], ["O", "4c", 0.061, 0.4075, 0.6505], ["O", "4c", 0.1046, 0.3521, 0.2917], ["O", "4c", 0.1777, 0.817, 0.6617], ["N", "4c", 0.0267, 0.1562, 0.2778], ["N", "4c", 0.1371, 0.0979, 0.2309], ["F", "4c", 0.2335, 0.1671, 0.5536]]}}, "values": {"formation_energy_eV_per_atom": -0.379, "energy_above_hull_meV_per_atom": 212, "cohesive_energy_eV_per_atom": 4.77, "band_gap_eV": 3.54, "gap_is_direct": true, "least_direct_gap_eV": 3.54, "density_g_per_cm3": 1.61, "volume_Å3_per_atom": 8.22, "magnetic_order": "none", "covalent_groups_of_non_metals_per_formula_unit": {"C12H15FN2O4": 1}, "dimensions_of_bonding": 0, "is_polar": true, "nearest_neighbours_Å": {"H–O": 0.97, "H–N": 1.04, "C–H": 1.08, "C–O": 1.23, "C–C": 1.33, "C–N": 1.36, "C–F": 1.4}, "neighbours": {"C1": "1 O at 1.23 Å, 1 N at 1.39 Å and 1 C at 1.44 Å", "C2": "3 H at 1.09 Å and 1 C at 1.49 Å", "C3": "3 C (1 at 1.35, 1 at 1.44 and 1 at 1.49 Å)", "C4": "1 O at 1.24 Å and 2 N at 1.36 and 1.37 Å", "C5": "1 H at 1.09 Å, 1 C at 1.35 Å and 1 N at 1.37 Å (C–C–N 123°)", "C6": "2 H at 1.09 Å (108° apart), 1 O at 1.43 Å and 1 C at 1.53 Å (O–C–C 112°)", "C7": "1 H at 1.10 Å and 3 C (1 at 1.50, 1 at 1.53 and 1 at 1.54 Å)", "C8": "1 H at 1.10 Å, 1 O at 1.42 Å and 2 C at 1.51 and 1.54 Å", "C9 and C11": "1 H at 1.08 to 1.09 Å and 2 C (1 at 1.33 and 1 at 1.50 Å) (C–C–C 122 to 124°)", "C10": "1 H at 1.09 Å, 1 N at 1.47 Å and 2 C at 1.50 and 1.52 Å", "C12": "1 H at 1.09 Å, 1 F at 1.40 Å and 2 C at 1.51 and 1.52 Å", "H1, H3, H5, H6, H7, H9, H10, H11, H12, H13, H14 and H15": "1 C at 1.08 to 1.10 Å", "H2": "1 N at 1.04 Å, facing 1 O at 1.76 Å (N–H···O 173°)", "H4": "1 O at 0.98 Å, facing 1 O at 1.75 Å (O–H···O 162°)", "H8": "1 O at 0.97 Å, facing 1 O at 1.85 Å (O–H···O 169°)", "O1 and O3": "1 C at 1.23 to 1.24 Å", "O2 and O4": "1 H at 0.97 to 0.98 Å and 1 C at 1.42 to 1.43 Å", "N1": "1 H at 1.04 Å and 2 C at 1.36 and 1.39 Å (C–N–C 127°)", "N2": "3 C (2 at 1.37 and 1 at 1.47 Å)", "F": "1 C at 1.40 Å"}, "lowest_mixture_of_other_formulas": [{"formula": "C", "share_of_atoms": 0.353}, {"formula": "H2O", "space_group": "R-3", "share_of_atoms": 0.265, "formation_energy_eV_per_atom": -1.067, "structure_is_from": "the Materials Project"}, {"formula": "NH3·H2O", "space_group": "Pbca", "share_of_atoms": 0.206, "formation_energy_eV_per_atom": -0.675}, {"formula": "NH4F", "space_group": "P-43m", "share_of_atoms": 0.176, "formation_energy_eV_per_atom": -0.962, "structure_is_from": "our own calculations"}], "energy_above_that_mixture_meV_per_atom": 212}, "measured": ["Measured at 120 K: a = 20.034 Å, b = 8.435 Å, c = 6.951 Å and β = 95.39° (Journal of Organic Chemistry, 2012; COD 4027233). The relaxed volume is 4.4% smaller. In the measured cell, the relaxed fractional coordinates put every atom but H within 0.10 Å of its measured place, and every H within 0.28 Å. A measured place of H is often rough, above all where it was found with X-rays, which hardly see H and put it too near the atom that it is bonded to."], "notes_on_the_results": {"notes": ["DFT reaches this structure both by itself and after a learned potential has taken the relaxation's first steps. No distortion of lower symmetry was looked for, except any that an order of spins or orbitals brings, so the crystal may be unstable against one.", "The strongest bonds, judged by their lengths, form separate C₁₂H₁₅O₄N₂F groups, and the shortest contact between those is H–O at 1.75 Å. Between atoms other than H it is O–O at 2.70 Å.", "The NH₄F in the mixture lies 11 meV per atom below a measured form, which is in space group P6_3mc (COD 2107259).", "No moments survive from a start with parallel spins.", "The band gap is direct, at the zone-boundary point k = (0, 0, 0.5). The conduction bands are as low at the zone-boundary point k = (1, 0, −0.5), to within 0.01 eV. Here k is in the reciprocal axes of the conventional cell."]}, "run_times": {"relaxation_and_ground_state": ["The learned potential PET-MAD, first guess at the structure, which DFT may not use (68 atoms): 67 s on 4 vCPUs (AMD EPYC).", "r²SCAN+rVV10 single point, 2 runs (68 atoms, spin-polarised): 16 s (18 k-points) and 21 s (24 k-points) on 16 vCPUs.", "r²SCAN+rVV10 relaxation, 4 runs (68 atoms): from 19 s (15 k-points, 7 steps) to 65 s (18 k-points, 14 steps) on 16 vCPUs, summing to 2.5 min.", "r²SCAN+rVV10 single point with band energies, 2 runs (68 atoms, 24 k-points): 12 s (bands at 11 k-points) and 18 s (bands at 48 k-points) on 16 vCPUs (AMD EPYC).", "Together these used 62 vCPU-minutes."]}}